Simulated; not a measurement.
{"formula": "C4H14Cl2NO8Sm", "space_group": "P2_1", "property": "band gap", "method": {"name": "HSE06, without phonons or spin–orbit coupling", "program": "our DFT code"}, "notes": ["Real 4f levels can lie within the gap, and absorb light below it.", "Coordinates of k are in the reciprocal axes of the conventional cell.", "The remaining notes are on the crystal's structure and ground state.", "Sm is calculated as trivalent, with its 4f electrons held in the core, so their moment and levels are left out. Its PAW file is pslibrary's, regenerated with an added f projector that was set by agreement with VASP.", "Sm's empty 4f level may really lie below the conduction band, and narrow the gap."], "values": {"band_gap_eV": 6.49, "gap_type": "direct", "valence_top_at": "zone-boundary point k = (0.5, 0, 0)", "conduction_bottom_at": "zone-boundary point k = (0.5, 0, 0)", "least_direct_gap_eV": 6.49}, "structure": {"cell": {"a": 9.019, "b": 7.321, "c": 9.201, "beta": 91.35}, "sites": [["N", "2a", 0.156, 0.0162, 0.2838], ["H", "2a", 0.0613, 0.0211, 0.2182], ["H", "2a", 0.1228, 1.0145, 0.3903], ["H", "2a", 0.1569, 0.7349, 0.2577], ["H", "2a", 0.1667, 0.4221, 0.2597], ["H", "2a", 0.1839, 0.7203, 0.6525], ["H", "2a", 0.1706, 0.0345, 0.6852], ["H", "2a", 0.2212, 0.1289, 0.2672], ["H", "2a", 0.2194, 0.4095, 0.0978], ["H", "2a", 0.2066, 0.8813, 0.0184], ["H", "2a", 0.2443, 0.5835, 0.7702], ["H", "2a", 0.2391, 0.3486, 0.4854], ["H", "2a", 0.2331, 0.1751, 0.7984], ["H", "2a", 0.3402, 0.7175, 0.068], ["H", "2a", 0.3837, 0.2609, 0.5584], ["Sm", "2a", 0.4837, 0.8846, 0.717], ["C", "2a", 0.2376, 0.8458, 0.2499], ["C", "2a", 0.2967, 0.8516, 0.0969], ["C", "2a", 0.3575, 0.8114, 0.3666], ["C", "2a", 0.4191, 0.9905, 0.0764], ["O", "2a", 0.254, 0.4043, 0.2001], ["O", "2a", 0.2617, 0.073, 0.7361], ["O", "2a", 0.2747, 0.6768, 0.7004], ["O", "2a", 0.3426, 0.3178, 0.4703], ["O", "2a", 0.3534, 0.9016, 0.4813], ["O", "2a", 0.4483, 0.0998, 0.1791], ["O", "2a", 0.4517, 0.6895, 0.3388], ["O", "2a", 0.4849, 0.9897, 0.9577], ["Cl", "2a", 0.0088, 0.3976, 0.425], ["Cl", "2a", 0.1253, 0.3962, 0.8969]], "relaxed_in": "r²SCAN+rVV10", "starting_structure": "a measured one from the Crystallography Open Database"}, "ground_state": {"method": "r²SCAN+rVV10", "program": "our DFT code", "energy_above_hull_meV_per_atom": 59, "band_gap_eV": 5.43, "magnetic_order_without_4f_moments": "none"}, "notes_on_the_results": {"notes": ["The valence bands are as high at the zone-boundary point k = (0, 0, 0.5), to within 0.01 eV.", "The remaining notes are on the crystal's structure and ground state.", "Its volume ends 5% smaller than in the measured structure from which it began. The calculation leaves out thermal and zero-point expansion."], "on_the_method": {"known_error": "In our tests on 19 crystals other than halides to which it gave over 6 eV, HSE06 missed the measured gap, mostly an edge of absorption, by 0.65 eV on average, and was usually too narrow."}}, "run_times": {"this_property": ["Our DFT code, HSE06 single point with band energies (60 atoms, 12 k-points, bands at 8 k-points): 10 min on 16 vCPUs (AMD EPYC)."]}}